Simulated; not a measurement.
{"formula": "LiSrN", "space_group": "Pnma", "property": "electric field gradients and quadrupole couplings", "method": {"name": "r²SCAN", "program": "dft", "known_error": "In our tests on 74 crystals, 83 quadrupole couplings of various elements lay typically 10% from the measured ones, and within 25% four times in five, though small ones can be far off."}, "notes": ["The gradients are for atoms at rest. Vzz is the tensor's principal value of largest size. A coupling is the size of eQVzz/h, for the isotope's tabulated quadrupole moment Q (Stone, IAEA, INDC(NDS)-0833, 2021).", "The remaining notes are on the crystal's structure and ground state.", "The gap in r²SCAN is typically 20 to 30% too narrow, by our tests."], "structure": {"cell": {"a": 9.124, "b": 3.762, "c": 5.779}, "sites": [["Li", "4c", 0.0367, 0.25, 0.076], ["Sr", "4c", 0.1587, 0.25, 0.5218], ["N", "4c", 0.4155, 0.25, 0.7271]], "relaxed_in": "r²SCAN", "starting_structure": "a calculated one from the Alexandria database"}, "values": {"sites": {"Li": {"Vzz_1e21_V_per_m2": 0.41, "asymmetry": 0.08, "isotope": "7Li", "quadrupole_coupling_size_MHz": 0.399, "highest_NQR_line_MHz": 0.2}, "Sr": {"Vzz_1e21_V_per_m2": -7.95, "asymmetry": 0.39, "isotope": "87Sr", "quadrupole_coupling_size_MHz": 58.6, "highest_NQR_line_MHz": 9.65}, "N": {"Vzz_1e21_V_per_m2": 0.76, "asymmetry": 0.5, "Vzz_axis": "at 48° to its shortest bond (to Li)", "isotope": "14N", "quadrupole_coupling_size_MHz": 0.376, "highest_NQR_line_MHz": 0.329}}}, "ground_state": {"method": "r²SCAN", "program": "dft", "energy_above_hull_meV_per_atom": 0, "magnetic_order": "none"}, "notes_on_the_results": {"notes": ["By Löwdin's projections, N's p orbital along the axis of Vzz holds 1.46 electrons, and the two across it 1.49 each on average. These counts move charge from anions to cations, so they compare only between sites with like neighbours, and to about 0.03 electron. In our tests an imbalance of under 0.2 electron followed the gradient poorly."]}, "run_times": {"this_property": ["r²SCAN single point with electric field gradients (12 atoms, 210 k-points): 10 s on 4 vCPUs (Intel Xeon).", "r²SCAN single point (12 atoms, 210 k-points): 13 s on 4 vCPUs (Intel Xeon).", "Together these used 92 vCPU-seconds."]}}